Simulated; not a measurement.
{"formula": "Ca(OH)2", "space_group": "P-3m1", "property": "the elastic constants, and the bulk, shear and Young's moduli", "method": {"name": "small strains, starting from the crystal as relaxed in BLYP", "program": "our DFT code", "run_in": "BLYP", "as_run": ["Our DFT code strained the relaxed crystal, in BLYP."], "by_quantity": ["bulk modulus: BLYP, Hill's mean"], "in_general": "The cell is strained slightly along each independent direction, its atoms are relaxed, and the elastic constants are read from the stresses, in the ground state's own method and magnetic order. The moduli are Hill's means for a dense polycrystal at 0 K. They say how a perfect crystal gives at first, and nothing of when it yields or breaks. Our DFT code, VASP or ABINIT gives the forces and stresses, and our own scripts fit the constants to them. Outside our DFT code they also relax the atoms, and they correct VASP's stress for its cutoff."}, "notes": ["Our DFT code strained the relaxed crystal, in BLYP."], "caution": "Some of these results are doubtful; see the notes after them.", "values": {"bulk_modulus_in_GPa": 21, "shear_modulus_in_GPa": 14, "Young's_modulus_in_GPa": 35}, "structure": {"cell": {"a": 3.656, "c": 5.211}, "sites": [["Ca", "1a", 0, 0, 0], ["O", "2d", "1/3", "2/3", 0.2205], ["H", "2d", "1/3", "2/3", 0.4064]], "relaxed_in": "BLYP", "starting_structure": "a measured one from the Crystallography Open Database"}, "notes_on_the_results": {"notes": ["Elastic constants in GPa (atoms relaxed under strains of about 1%, x along a and y in the plane of a and b): C₁₁ = 91.4, C₁₂ = 26.4, C₁₃ = 2.5, C₃₃ = 16.2, C₄₄ = 5.0, C₁₄ = 0.6.", "A polycrystal, by Hill's mean: bulk modulus 21.3 GPa, shear modulus 14.4 GPa, Young's modulus 35.2 GPa, Poisson's ratio 0.22. The crystal is so anisotropic that the mean is only a rough guide, since Reuss's and Voigt's bounds put the bulk modulus between 13.5 and 29.1 GPa and the shear modulus between 9.0 and 19.7 GPa."]}, "run_times": {"this_calculation": ["Our DFT code, BLYP relaxation in a fixed cell for the elastic constants, 5 runs (5 atoms, 384 k-points): from 1 s (1 step) to 11 s (6 steps) on 4 vCPUs (Intel Xeon), summing to 36 s."]}}